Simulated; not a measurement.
{"formula": "KCaF3", "space_group": "Pnma", "property": "relaxed structure and formation energy", "method": {"name": "r²SCAN", "program": "dft", "known_error": "On oxides and halides in our tests, it missed measured formation enthalpies by 0.07 eV per atom and volumes by 1% on average. Its competing phases and elements may have used any of our builds. Put on one zero, their energies agreed within 0.13 meV per atom in nine of ten, but about one magnetic run in fifty ended in another state."}, "notes": ["A learned potential took the relaxation's first steps, and DFT finished it. No distortion of lower symmetry was looked for, except any that an order of spins or orbitals brings, so the crystal may be unstable against one.", "The hull is built from a list of measured and predicted phases of these elements, in the same method. Most of those were relaxed by a learned potential and then loosely by DFT, which in a few left the potential's cell as it was.", "A label such as F1 counts that element's sites, in the structure's order.", "The formation energy is relative to bcc K, fcc Ca and F₂ molecules.", "The gap of a halide in r²SCAN is typically 25 to 35% too narrow, by our tests."], "caution": "Some of these results are doubtful; see the notes after them.", "values": {"formation_energy_eV_per_atom": -3.717, "energy_above_hull_meV_per_atom": 1, "cohesive_energy_eV_per_atom": 4.83, "band_gap_eV": 7.66, "gap_is_direct": false, "least_direct_gap_eV": 7.67, "density_g_per_cm3": 2.73, "volume_Å3_per_atom": 16.55, "magnetic_order": "none", "dimensions_of_bonding": 3, "is_polar": false, "nearest_neighbours_Å": {"Ca–F": 2.24, "K–F": 2.65}, "neighbours": {"K": "8 F at 2.65 to 3.07 Å [2 more F at 3.53 to 3.60 Å]", "Ca": "6 F at 2.24 Å [CaF₆ octahedron]", "F1": "2 Ca at 2.24 Å (152° apart) and 2 K at 2.65 and 2.74 Å", "F2": "2 Ca at 2.24 Å (153° apart) and 3 K (1 at 2.67, 1 at 2.92 and 1 at 3.07 Å)"}, "shortest_distances_of_other_pairs_Å": {"K–Ca": 3.59}, "lowest_mixture_of_other_formulas": [{"formula": "CaF2", "space_group": "Fm-3m", "share_of_atoms": 0.6, "formation_energy_eV_per_atom": -4.245, "structure_is_from": "the Materials Project"}, {"formula": "KF", "space_group": "Fm-3m", "share_of_atoms": 0.4, "formation_energy_eV_per_atom": -2.929, "structure_is_from": "the Materials Project"}], "energy_above_that_mixture_meV_per_atom": 1}, "measured": ["Measured: band gap 10.86 eV.", "Measured on KCaF3 (Pnma): density 2.67 g/cm³ (single crystal, laser host, lightly Yb-doped)."], "structure": {"cell": {"a": 6.227, "b": 8.697, "c": 6.113}, "sites": [["K", "4c", 0.0422, 0.25, 0.4891], ["Ca", "4a", 0, 0, 0], ["F", "4c", 0.4719, 0.25, 0.5831], ["F", "8d", 0.2096, 0.5443, 0.708]], "relaxed_in": "r²SCAN", "before_relaxation": {"source": "a calculated one from the Materials Project", "space_group": "Pnma", "cell": {"a": 6.221, "b": 8.716, "c": 6.128}, "sites": [["K", "4c", 0.0397, 0.25, 0.4912], ["Ca", "4a", 0, 0, 0], ["F", "4c", 0.4715, 0.25, 0.5817], ["F", "8d", 0.2081, 0.543, 0.7067]]}}, "notes_on_the_results": {"notes": ["Through its 6 F, Ca shares corners with 6 Ca (Ca–F–Ca 152 to 153°). That count leaves out K.", "Learned potentials relaxed some other structures of this formula and put them higher, and DFT didn't calculate them, so one may still be lower. The nearest is in space group Pm-3m, and is estimated to lie about 30 meV per atom higher.", "The relaxed crystal is itself among the listed phases, one from the Materials Project, and the Materials Project or the COD lists a sample in its space group.", "No moments survive from a start with parallel spins.", "The band gap is indirect, from the zone-boundary point k = (0.5, 0, 0.5) to Γ. The least direct gap lies at Γ. Here k is in the reciprocal axes of the conventional cell."]}, "run_times": {"relaxation_and_ground_state": ["The learned potential PET-MAD, first guess at the structure, which DFT may not use (20 atoms): 14 s on 4 vCPUs (AMD EPYC).", "r²SCAN single point, 2 runs (20 atoms): 20 s (120 k-points) and 22 s (36 k-points, spin-polarised) on 4 vCPUs (AMD EPYC).", "r²SCAN relaxation (20 atoms, 36 k-points, 4 steps): 8 s on 16 vCPUs (AMD EPYC).", "r²SCAN single point with band energies (20 atoms, 36 k-points, bands at 67 k-points): 19 s on 16 vCPUs (AMD EPYC).", "r²SCAN single point with band energies (20 atoms, 36 k-points, bands at 22 k-points): 26 s on 4 vCPUs (AMD EPYC).", "Together these used 13 vCPU-minutes."]}}